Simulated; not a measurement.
{"formula": "NaSn2(AsO4)3", "space_group": "R-3c", "property": "electric field gradients and quadrupole couplings", "method": {"name": "r²SCAN", "program": "dft", "known_error": "In our tests on 74 crystals, 83 quadrupole couplings of various elements lay typically 10% from the measured ones, and within 25% four times in five, though small ones can be far off."}, "notes": ["The gradients are for atoms at rest. Vzz is the tensor's principal value of largest size. A coupling is the size of eQVzz/h, for the isotope's tabulated quadrupole moment Q (Stone, IAEA, INDC(NDS)-0833, 2021). A site's number counts its element's sites in the structure's order.", "Spin–orbit coupling is left out, which can move the gradients at and beside Sn. In our tests it moved some heavy elements' by next to nothing, and Bi's in Bi₂Se₃ by over half.", "The remaining notes are on the crystal's structure and ground state.", "The gap in r²SCAN is typically 20 to 30% too narrow, by our tests."], "caution": "The crystal's structure or ground state is in some doubt; see the notes after the results.", "values": {"sites": {"Na": {"Vzz_1e21_V_per_m2": -0.91, "asymmetry": 0.0, "isotope": "23Na", "quadrupole_coupling_size_MHz": 2.3, "highest_NQR_line_MHz": 1.15}, "Sn": {"Vzz_1e21_V_per_m2": 0.076, "asymmetry": 0.0}, "As": {"Vzz_1e21_V_per_m2": 2.08, "asymmetry": 0.32, "Vzz_axis": "along c", "isotope": "75As", "quadrupole_coupling_size_MHz": 15.7, "highest_NQR_line_MHz": 7.97}, "O1": {"Vzz_1e21_V_per_m2": 14.4, "asymmetry": 0.44, "isotope": "17O", "quadrupole_coupling_size_MHz": 8.89, "highest_NQR_line_MHz": 2.57}, "O2": {"Vzz_1e21_V_per_m2": 15.4, "asymmetry": 0.22, "isotope": "17O", "quadrupole_coupling_size_MHz": 9.52, "highest_NQR_line_MHz": 2.83}}}, "structure": {"cell": {"a": 9.017, "c": 22.728}, "sites": [["Na", "6b", 0, 0, 0], ["Sn", "12c", 0, 0, 0.1431], ["As", "18e", 0.2904, 0, 0.25], ["O", "36f", 0.0239, 0.1813, 0.9165], ["O", "36f", 0.0232, 0.2031, 0.1882]], "relaxed_in": "r²SCAN", "starting_structure": "a calculated one from the Materials Cloud three-dimensional crystals database, as copied in the data set Massive Atomic Diversity"}, "ground_state": {"method": "r²SCAN", "program": "dft", "energy_above_hull_meV_per_atom": 6, "magnetic_order": "none"}, "notes_on_the_results": {"notes": ["By Löwdin's projections, As's p orbital along the axis of Vzz holds 0.63 electrons, and the two across it 0.66 each on average. These counts move charge from anions to cations, so they compare only between sites with like neighbours, and to about 0.03 electron. In our tests an imbalance of under 0.2 electron followed the gradient poorly.", "The remaining notes are on the crystal's structure and ground state.", "The crystal lies 6 meV per atom above another structure of this formula, one built by analogy with a form of NaSn₂P₃O₁₂, in space group R-3."]}, "run_times": {"this_property": ["r²SCAN single point with electric field gradients (36 atoms, 4×4×4 k-mesh): 11 s on 16 vCPUs (AMD EPYC).", "r²SCAN single point (36 atoms, 4×4×4 k-mesh): 13 s on 16 vCPUs (AMD EPYC).", "Together these used 6.4 vCPU-minutes."]}}